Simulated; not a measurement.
{"formula": "Ba2BiSb2", "space_group": "Immm", "property": "surface energy and work function", "of": {"face": "(1 1 0)", "terminations": ["Bi, with Sb at 0.82 Å beneath it as cut", "Sb, with 2 Ba at 1.21 Å beneath it as cut"]}, "method": {"name": "r²SCAN+rVV10 on a slab", "program": "dft", "known_error": "In our r²SCAN tests, work functions were 0.2 eV too low on average and up to 0.7 (37 faces of 16 crystals), and five elements' mean surface energies within 21% of measurement; compounds' are untested."}, "notes": ["The surface stress is rough: in our test on one face of a metal, it went from 0.8 to 1.9 N/m with the mesh and the thickness.", "The cut breaks 8.8 Ba–Sb (3.60 Å), 4.4 Ba–Bi (3.69 Å), 4.4 Bi–Sb (3.30 Å) and 2.2 Sb–Sb (3.08 Å) bonds per nm², for the two new faces together.", "The slab's two sides differ, so its energy and stress are their means, and any pair of numbers is in the order of the terminations.", "The slab is bare and stoichiometric. A learned potential (PET-OMat) chose its cut and starting positions, from which r²SCAN+rVV10 relaxed it, with its middle held. A reconstruction may have been missed, and no other thickness was tried.", "The values leave out spin–orbit coupling."], "caution": "Some of these results are doubtful; see the notes after them.", "structure": {"cell": {"a": 4.771, "b": 7.622, "c": 10.057}, "sites": [["Ba", "4i", 0, 0, 0.2796], ["Bi", "2b", 0, 0.5, 0.5], ["Sb", "4g", 0, 0.2982, 0]], "relaxed_in": "r²SCAN+rVV10", "starting_structure": "a measured one from the Crystallography Open Database", "slab": {"atoms": 20, "thickness_A": 16.2, "surface_cell": {"a": 6.75, "b": 6.75, "gamma": 96.4}}}, "values": {"mean_surface_energy_J_per_m2": 0.47, "work_function_eV": [4.01, 3.8], "mean_tensile_surface_stress_averaged_over_directions_N_per_m": 0.3, "outer_atoms_move_out_from_slab_middle_A": [{"Bi": -0.19}, {"Sb": 0.01}]}, "ground_state": {"method": "r²SCAN+rVV10", "program": "dft", "energy_above_hull_meV_per_atom": 0, "magnetic_order": "none"}, "notes_on_the_results": {"notes": ["Another cut of this face, which the learned potential puts about as low or lower, wasn't calculated to the end or failed a check."]}, "run_times": {"this_property": ["The learned potential PET-OMat, first guess at the structure, which DFT may not use (5 atoms): 12 s on 4 vCPUs (AMD EPYC).", "The learned potential PET-OMat, screening and relaxations of candidate slabs, 4 runs (at most 112 atoms): from 27 s (1 face) to 1.9 min (12 faces) on 16 vCPUs, summing to 3.6 min.", "r²SCAN+rVV10 relaxation in a fixed cell, 6 runs (cell with vacuum): from 27 s (15 atoms, 64 k-points, 5 steps) to 2.2 min (40 atoms, 18 k-points, 10 steps) on 16 vCPUs (AMD EPYC), summing to 7.9 min.", "r²SCAN+rVV10 single point, 12 runs: from 17 s (5 atoms, 1,296 k-points) to 1.9 min (40 atoms, 45 k-points, cell with vacuum) on 16 vCPUs (AMD EPYC), summing to 11 min.", "Together these used 6.1 vCPU-hours.", "These runs were for 6 cuts of its faces together."]}}